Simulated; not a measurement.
{"formula": "Cs2PdBr2Cl2", "space_group": "Cmmm", "property": "orbital make-up of the electronic states", "method": {"name": "r²SCAN+rVV10, with Löwdin's projections of the states", "program": "our DFT code", "known_error": "In our tests on 61 crystals, our DFT code and VASP agreed within 0.05 eV on a centre and 1 point on a share nine times in ten, but another choice of orbitals often changes a share by 10 to 60% of itself, and typically moves a centre by 0.1 eV, or by 0.3 for an early metal's d and 0.7 for a metal's p."}, "notes": ["Our DFT code projects the states on free atoms' orbitals, made orthogonal by Löwdin's method, and our own script averages over energy, so counts and shares are approximate.", "A shell's centre is the mean energy of the middle 80% of its filled states, over all its element's atoms, and its marks are the means around their 10% and 90% points. Its count includes its share of the bonds, so a formally empty shell has one too.", "Energies are from the valence-band top, and states are counted down to −12 eV, or −17 for Cs 5p, Br 4p and Cl 3p. A shell may have gaps between its marks, so its centre is a mean and needn't be a level. Weight in a distant band can pull a mark far out, and the centre too.", "The shares of the highest filled and the lowest empty state are means over any states that are degenerate with them. Those within 0.3 eV can differ, since a flatter band nearby can outweigh that state.", "The rest of the states lies in shells that aren't named, such as most elements' outer s, or in no orbital, as between the atoms. Most metals' empty p shells aren't projected on, so their neighbours' counts and shares take in part of that weight.", "The empty d shell of Cs isn't projected on, so the other atoms' shares take in part of that weight.", "These states are calculated without spin–orbit coupling, which would split Br 4p and Cs 5p.", "The remaining notes are on the crystal's structure and ground state.", "In our tests on compounds of Rh, Ir, Pd, Pt or Au with oxygen or a halogen, the gap in r²SCAN+rVV10 was typically 30 to 50% narrower than HSE06's, which may itself be too wide."], "values": {"filled_shells": {"Cs 5p": {"electrons_per_atom": 6.0, "centre_eV": -6.81, "lower_mark_eV": -6.9, "upper_mark_eV": -6.5}, "Pd 4d": {"electrons_per_atom": 8.8, "centre_eV": -1.41, "lower_mark_eV": -3.8, "upper_mark_eV": -0.2}, "Br 4p": {"electrons_per_atom": 5.5, "centre_eV": -1.62, "lower_mark_eV": -3.5, "upper_mark_eV": -0.3}, "Cl 3p": {"electrons_per_atom": 5.6, "centre_eV": -2.24, "lower_mark_eV": -4.0, "upper_mark_eV": -0.6}}, "shares_within_0.3_eV_of_the_valence_band_top_percent": {"Pd 4d": 59, "Br 4p": 22, "Cl 3p": 16, "the rest": 3}, "shares_within_0.3_eV_of_the_conduction_band_bottom_percent": {"Pd 4d": 44, "Br 4p": 27, "Cl 3p": 23, "the rest": 6}, "shares_of_the_highest_filled_state_percent": {"Br 4p": 52, "Pd 4d": 47, "the rest": 1}, "shares_of_the_lowest_empty_state_percent": {"Pd 4d": 45, "Br 4p": 26, "Cl 3p": 21, "the rest": 8}}, "structure": {"cell": {"a": 10.084, "b": 11.137, "c": 4.718}, "sites": [["Cs", "4e", 0.25, 0.25, 0], ["Pd", "2c", 0.5, 0, 0.5], ["Br", "4h", 0.2559, 0, 0.5], ["Cl", "4j", 0, 0.2918, 0.5]], "relaxed_in": "r²SCAN+rVV10", "starting_structure": "a calculated one, made by putting other elements into a structure from the Materials Project or the Crystallography Open Database and relaxing it with the learned potential PET-OMat"}, "ground_state": {"method": "r²SCAN+rVV10", "program": "our DFT code", "energy_above_hull_meV_per_atom": 15, "magnetic_order": "none"}, "notes_on_the_results": {"notes": ["The highest energy at which Cs 5p holds most of the states is −6.57 eV, and the next band begins 2.25 eV above that."]}, "run_times": {"this_property": ["Our DFT code, r²SCAN+rVV10 single point with density of states (7 atoms, 96 k-points, 768-point k-mesh for the density of states): 23 s on 16 vCPUs (Intel Xeon)."]}}